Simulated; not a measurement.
{"formula": "Sr(NO3)2", "space_group": "Pa-3", "property": "refractive index and optical absorption", "method": {"name": "r²SCAN by independent particles, moved to HSE06's gap, without excitons, local fields, phonons or spin–orbit coupling", "program": "dft", "known_error": "In our tests on 54 crystals with direct gaps over 1.2 eV, it missed the refractive index measured below the gap by 3% on average, while Abbe numbers were about a quarter too high, and absorption near the edge was often only half the measured."}, "notes": ["The nitrate ion also absorbs light near 4.1 eV, by an excitation within the ion, which a band gap leaves out (in water at 303 nm: Holliman et al., 2017, Sci. Rep. 7, 11105).", "The remaining notes are on the crystal's structure and ground state.", "The gap in r²SCAN is typically 20 to 30% too narrow, by our tests."], "structure": {"cell": {"a": 7.767}, "sites": [["Sr", "4a", 0, 0, 0], ["N", "8c", 0.3412, 0.3412, 0.3412], ["O", "24d", 0.0273, 0.7296, 0.7806]], "relaxed_in": "r²SCAN", "starting_structure": "a measured one from the Crystallography Open Database"}, "values": {"refractive_index_at_long_wavelengths": 1.64, "electronic_permittivity": 2.69, "refractive_index_at_589_nm": 1.66, "abbe_number": 41, "onset_of_direct_absorption_at_1_per_μm_eV": 5.88, "onset_above_band_gap_eV": 0.0, "onset_of_direct_absorption_at_10_per_μm_eV": 6.03, "direct_absorption_at_589_nm_per_μm": 0, "efficiency_of_an_ideal_solar_cell_0.5_μm_thick_by_direct_absorption_percent": 0.0}, "measured": ["The measured refractive index is 1.587 (Swanson and Tatge, 1953).", "An index that is measured with visible or near-infrared light lies above its long-wavelength limit, and the more so the nearer the light is to the gap.", "Measured: electronic permittivity 2.46.", "Measured: refractive index 1.588 (single crystal, at 589 nm, 298 K).", "Measured: refractive index 1.5878 (cubic, at 589 nm)."], "ground_state": {"method": "r²SCAN", "program": "dft", "energy_above_hull_meV_per_atom": 0, "magnetic_order": "none"}, "notes_on_the_results": {"notes": ["Every transition is moved up by 1.49 eV, which makes the least direct gap 5.88 eV, as in HSE06. That is also its band gap.", "The transition across r²SCAN's least direct gap, at Γ, is weak: its Kane energy 2|p|²/m is 0.18 eV, as a mean over polarisations. Several states lie at each end, and the Kane energy is summed over those at one end. The first transition at that point whose mean Kane energy is 1 eV or more lies 0.99 eV higher.", "Up to 13 eV, the mean ε₂, smoothed, has peaks of 1.1 at 6.1 eV, 9.5 at 6.9 eV and 1.6 at 11.3 eV.", "The onsets share the error of HSE06's gap. In our tests on crystals other than halides to which it gave 4 to 6 eV, HSE06 missed 14 measured band gaps by 0.4 eV on average, nearly always too narrow, and 28 edges of absorption by as much, either way."]}, "run_times": {"this_property": ["HSE06 single point (36 atoms, 3×3×3 k-mesh): 20 s on 16 vCPUs (AMD EPYC).", "HSE06 single point with band energies (36 atoms, 3×3×3 k-mesh, bands at 1 k-point): 25 s on 16 vCPUs (AMD EPYC).", "r²SCAN single point with independent-particle optics, 2 runs (36 atoms, 54 k-points): 28 s (1 k-point for the optics, 80 empty bands) and 7.2 min (123 empty bands) on 4 vCPUs (AMD EPYC).", "Together these used 43 vCPU-minutes."]}}